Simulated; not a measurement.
{"formula": "La6Zn2Ga", "space_group": "Fmmm", "property": "orbital make-up of the electronic states", "method": {"name": "r²SCAN, with Löwdin's projections of the states", "program": "our DFT code", "known_error": "In our tests on 61 crystals, our DFT code and VASP agreed within 0.05 eV on a centre and 1 point on a share nine times in ten, but another choice of orbitals often changes a share by 10 to 60% of itself, and typically moves a centre by 0.1 eV, or by 0.3 for an early metal's d and 0.7 for a metal's p."}, "notes": ["Our DFT code projects the states on free atoms' orbitals, made orthogonal by Löwdin's method, and our own script averages over energy, so counts and shares are approximate.", "A shell's centre is the mean energy of the middle 80% of its filled states, over all its element's atoms, and its marks are the means around their 10% and 90% points. Its count includes its share of the bonds, so a formally empty shell has one too.", "In our tests against measurement (in arXiv:1505.05245 and arXiv:2007.11150), r²SCAN put the d states of Zn and Cd 1.6 to 3.2 eV too high.", "Energies are from the Fermi level, and states are counted down to −12 eV, or −17 for La 5d, Zn 3d, Ga 4s and Ga 4p. A shell may have gaps between its marks, so its centre is a mean and needn't be a level. Weight in a distant band can pull a mark far out, and the centre too.", "Densities of states are of both spins, and are converged to about 5%, except beside narrow peaks and in dips. Those at the Fermi level are averaged over about 0.1 eV, so beside a steep edge they take in its tail.", "The rest of the states lies in shells that aren't named, such as most elements' outer s, or in no orbital, as between the atoms. Most metals' empty p shells aren't projected on, so their neighbours' counts and shares take in part of that weight.", "The d shell of La is wide enough to take in part of the neighbours' states, so its weight in the filled states and at the Fermi level can be too high.", "The f shell of La is empty in the free atom, so its count is mixed in from other states, and its weight in the filled states and at the Fermi level depends much on the projection.", "The remaining notes are on the crystal's structure and ground state.", "r²SCAN can give a metal moments that are too large, or that the real one lacks, and can choose the wrong order."], "structure": {"cell": {"a": 5.452, "b": 12.256, "c": 16.422}, "sites": [["La", "8h", 0, 0.3577, 0], ["La", "16m", 0, 0.1406, 0.1671], ["Zn", "8i", 0, 0, 0.3326], ["Ga", "4a", 0, 0, 0]], "relaxed_in": "r²SCAN", "starting_structure": "a calculated one from the Alexandria database"}, "values": {"filled_shells": {"La 5d": {"electrons_per_atom": 2.4, "centre_eV": -1.28, "lower_mark_eV": -3.8, "upper_mark_eV": -0.3}, "La 4f": {"electrons_per_atom": 0.1, "centre_eV": -0.81, "lower_mark_eV": -2.8, "upper_mark_eV": -0.1}, "Zn 3d": {"electrons_per_atom": 9.9, "centre_eV": -7.21, "lower_mark_eV": -7.3, "upper_mark_eV": -7.2}, "Ga 4s": {"electrons_per_atom": 1.2, "centre_eV": -6.01, "lower_mark_eV": -6.3, "upper_mark_eV": -4.7}, "Ga 4p": {"electrons_per_atom": 2.0, "centre_eV": -1.52, "lower_mark_eV": -2.6, "upper_mark_eV": -0.5}}, "states_at_the_fermi_level_per_eV_per_atom": 0.71, "mean_states_per_eV_per_atom_in_ranges_from_the_fermi_level": {"−1.5 to 0 eV": 0.93, "−0.3 to 0 eV": 0.75, "0 to 0.3 eV": 0.84, "0 to 1.5 eV": 1.35}, "shares_at_the_fermi_level_percent": {"La 5d": 66, "La 4f": 10, "Ga 4p": 6, "the rest": 17}, "states_at_the_fermi_level_per_eV_per_atom_of_its_element": {"La 5d": 0.7, "La 4f": 0.1, "Zn 3d": 0.01, "Ga 4s": 0.027, "Ga 4p": 0.4}}, "ground_state": {"method": "r²SCAN", "program": "our DFT code", "energy_above_hull_meV_per_atom": 20, "magnetic_order": "ferromagnetic"}, "notes_on_the_results": {"notes": ["Within 1.5 eV of the Fermi level the density of states, per eV and atom and averaged over about 0.1 eV, is highest (2.01) at the upper end of that range. Within 1.5 eV of the Fermi level it is lowest (0.70) at −0.05 eV."]}, "run_times": {"this_property": ["Our DFT code, r²SCAN single point with density of states (9 atoms, 8×8×8 k-mesh, 14×14×14 k-mesh for the density of states, spin-polarised): 2.8 min on 16 vCPUs (AMD EPYC)."]}}